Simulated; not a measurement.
{"formula": "Rb2NaLuBr6", "space_group": "Fm-3m", "property": "effective masses", "method": {"name": "r²SCAN+rVV10 without spin–orbit coupling or phonons, as the bare bands' conductivity masses, averaged over each edge's carriers at 300 K", "program": "The DFT code and BoltzTraP2 26.3.1", "known_error": "In our tests against HSE06 with spin–orbit coupling, r²SCAN's mean masses were 8% off for the electrons of 12 semiconductors and 13% off for the holes of nine, which were mostly too light."}, "notes": ["The distance to the next band is the least at one k-point, among the states within 0.1 eV of the edge.", "Spin–orbit coupling splits a degenerate valence top, and in our tests on nine cubic crystals made the holes' density-of-states mass 1.8 times lighter.", "The remaining notes are on the crystal's structure and ground state.", "The gap of a halide in r²SCAN+rVV10 is typically 25 to 35% too narrow, by our tests."], "structure": {"cell": {"a": 11.037}, "sites": [["Rb", "8c", 0.25, 0.25, 0.25], ["Na", "4a", 0, 0, 0], ["Lu", "4b", 0.5, 0.5, 0.5], ["Br", "24e", 0.2546, 0, 0]], "relaxed_in": "r²SCAN+rVV10", "starting_structure": "a calculated one from the Alexandria database"}, "values": {"electron_mass_mₑ": 0.41, "electron_density_of_states_mass_mₑ": 0.38, "effective_density_of_conduction_states_at_300_K_per_cm3": 5.9e+18, "conduction_bottom_at": "Γ", "distance_to_the_next_conduction_band_eV": 0.08, "hole_mass_mₑ": 1.7, "hole_density_of_states_mass_mₑ": 6.8, "effective_density_of_valence_states_at_300_K_per_cm3": 4.5e+20, "valence_top_at": "Γ", "distance_to_the_next_valence_band_eV": 0.0}, "ground_state": {"method": "r²SCAN+rVV10", "program": "dft", "energy_above_hull_meV_per_atom": 20, "magnetic_order": "none"}, "notes_on_the_results": {"notes": ["Three bands meet at the valence top, to within 5 meV.", "The remaining notes are on the crystal's structure and ground state.", "The crystal lies 20 meV per atom above another structure of this formula, one from our own calculations in space group P2_1/c."]}, "run_times": {"this_property": ["r²SCAN+rVV10 single point with band energies, 2 runs (10 atoms, 3×3×3 k-mesh): 9 s (bands at 16 k-points) and 12 s (bands at 24 k-points) on 4 vCPUs (Intel Xeon).", "r²SCAN+rVV10 single point with band energies, 4 runs (10 atoms, 3×3×3 k-mesh): from 10 s (bands at 80 k-points) to 20 s (bands at 320 k-points) on 16 vCPUs (Intel Xeon), summing to 66 s.", "BoltzTraP2, band interpolation and Boltzmann transport (10 atoms, 10 bands, 253 irreducible k-points): 11 s on 4 vCPUs (AMD EPYC).", "Together these used 20 vCPU-minutes."]}}